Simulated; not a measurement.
{"fragment": "C2H5", "formula": "C2H5", "face": "Mo₃Si(110)", "about": "Part of a network of reactions for the thermal atomic layer deposition of Mo3Si on itself. The slab was cut from the crystal at rev-vdW-DF2's lattice (a = 4.891 Å), and is 6.7 Å thick, with its lowest 44% of atoms held and Si outermost. In rev-vdW-DF2 it had the lowest surface energy of 15 endings of 5 low-index faces that aren't polar, each in its smallest cell, at chemical potentials midway between those of the film's equilibria with its two neighbouring solids. In rev-vdW-DF2's tests of this slab with Cl, CO and an adatom, a finer k-mesh than the energies' moved an energy of adsorption by up to 0.008 eV (0.5%), a wider cell (where the site was the same) by 0.005 eV (0.3%), and more held layers by 0.05 eV (3.1%), where the percentages are of those energies' mean size.", "method": "Plane-wave PAW DFT. rev-vdW-DF2 made the structures and vibrations, from starts that learned potentials proposed, and r²SCAN+rVV10, optB88-vdW and RPBE are single points on those structures. optB88-vdW is close kin to rev-vdW-DF2, so their agreement shows little, and RPBE has no dispersion, so it binds large fragments too weakly. A star marks what is adsorbed. Each fragment is alone in its cell on a clean face, where a film that grows is crowded and rough. Energies are electronic, with no zero-point energy unless they say so. The slab is Mo48Si24, with its lowest 32 atoms held, in a cell of 1.35 nm² by 25 Å, with a dipole correction. Its k-mesh is 2×2 shifted for structures and 3×3 shifted for energies, which are extrapolated from a Gaussian smearing of 0.2 eV. Each energy had a search for lower electronic states. rev-vdW-DF2's also tested for a magnet, and the other methods have spin only where it found one. Free molecules and solids were relaxed in rev-vdW-DF2 too, in cells and meshes of their own, and each method has one cutoff for them and the slab. Atoms count as bonded within 1.22 times the sum of their covalent radii plus 0.1 Å, and hollows of different stacking aren't told apart. Wavenumbers are with the slab held still, so by the reduced mass the stretch of a bond to one of its atoms is too low, by up to about half where that atom is much the lighter.", "search": "The learned potential PET-MAD relaxed 40 starts, which were made by docking it at random sites. It then tried 16 changes to the lowest. Another learned potential relaxed 96 more starts. DFT relaxed 5 of the proposed structures.", "known_errors": ["Against 9 binding energies of H, O and small molecules on Ru, Rh and Ir, derived from measurements, the mean absolute error was 0.33 eV (29% of the mean size) in rev-vdW-DF2, 0.49 (43%) in r²SCAN+rVV10, 0.33 (29%) in optB88-vdW and 0.29 (25%) in RPBE. In rev-vdW-DF2, all of them were too strong. RPBE's error is mostly that of NH₃ and two alkanes, which it binds too weakly or not at all. In rev-vdW-DF2, 7 differences between them of over 0.2 eV (0.61 on average) were 25% off, and 100% had the right sign. So rev-vdW-DF2 missed our pass mark (0.2 eV and 25%, with differences under 50% off and 85% right in sign). Trends between faces are barely tested. No measured case had a halogen, a precursor or a large ligand, or was on Mo or a compound.", "A random 75 early fragments were searched again, about three times as hard and from another seed. In rev-vdW-DF2 that found a state over 0.1 eV lower (3% of a mean formation energy) in 6 of them, by at most 0.8 eV. The larger ones among them had had about 50 to 65 starts on PET-MAD, where later ones have 112."], "formation_energy_eV": {"reaction": "2 CH4(g) → C2H5* + 1.5 H2(g)", "rev-vdW-DF2": 0.76, "r²SCAN+rVV10": 0.86, "optB88-vdW": 0.72, "RPBE": 1.37, "range": "0.65 eV, 70% of their mean size (0.14 eV without RPBE)", "signs": "agree"}, "in_rev-vdW-DF2": {"bonded": "C to 1 Si", "bonds_to_the_slab_Å": {"C1–Si(s)": [1.93]}, "own_bonds_Å": {"C1–H2": 1.1, "C1–H3": 1.1, "C1–C4": 1.53, "C4–H5": 1.1, "C4–H6": 1.1, "C4–H7": 1.1}, "bader_charge_e": -0.61, "bader_charges_e": {"C1": -0.61, "H2": 0.0, "H3": 0.01, "C4": 0.02, "H5": -0.02, "H6": 0.0, "H7": -0.01}, "work_function_eV": {"clean": 4.7, "with_it": 4.55}, "largest_move_of_a_slab_atom_Å": 0.18, "structure_Å": "C1 0.00 0.00 2.04; H2 0.10 -0.97 2.55; H3 0.95 0.54 2.17; C4 -1.17 0.80 2.61; H5 -2.13 0.28 2.45; H6 -1.06 0.95 3.70; H7 -1.24 1.79 2.14; Si(s) -0.18 -0.37 0.16"}, "run_times": ["a search for a fragment's poses with the learned potential PET-MAD (79 atoms): 259 s on 16 vCPUs (Intel Xeon).", "relaxations with a learned potential, and not DFT (79 atoms): 12 s on one shared H100.", "rev-vdW-DF2 relaxation of a slab, 6 runs (72 to 79 atoms): 31 to 633 s each on 16 vCPUs (AMD EPYC, Intel Xeon).", "rev-vdW-DF2 single point on a slab, with a search for lower electronic states, 3 runs (72 to 79 atoms): 15 to 242 s each on 16 vCPUs (AMD EPYC).", "r²SCAN+rVV10 single point on a slab, with a search for lower electronic states, 2 runs (72 to 79 atoms): 108 to 177 s each on 16 vCPUs (AMD EPYC).", "optB88-vdW single point on a slab, with a search for lower electronic states, 2 runs (72 to 79 atoms): 43 to 111 s each on 16 vCPUs (AMD EPYC, Intel Xeon).", "RPBE single point on a slab, with a search for lower electronic states, 2 runs (72 to 79 atoms): 35 to 56 s each on 16 vCPUs (AMD EPYC).", "rev-vdW-DF2 force constants of an adsorbate by finite differences in the DFT code, 2 runs (79 atoms): 251 to 569 s each on 16 vCPUs (AMD EPYC, Intel Xeon)."]}